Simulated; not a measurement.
{"formula": "Rb4SnO3", "space_group": "Cc", "property": "spin–orbit splittings at the band edges", "method": {"name": "r²SCAN with spin–orbit coupling", "program": "dft", "known_error": "In our tests on 11 semiconductors with no atom heavier than tellurium, r²SCAN's split-off energies were typically 5% under the measured ones (in Carrier and Wei, arXiv:cond-mat/0403409), while its gaps are usually too narrow, and its spin splittings have had only one test against measurement (Sakano et al., arXiv:1205.3005)."}, "notes": ["The bands, and so the gap, were made self-consistent with spin–orbit coupling, with no atom moved.", "Coordinates of k are in the reciprocal axes of the conventional cell.", "The remaining notes are on the crystal's structure and ground state.", "The gap in r²SCAN+rVV10 is typically 20 to 30% too narrow, by our tests."], "caution": "The crystal's structure or ground state is in some doubt; see the notes after the results.", "values": {"r²SCAN_gap_without_the_coupling_eV": 2.2, "r²SCAN_gap_with_the_coupling_eV": 2.2, "valence_top_at": "Γ", "conduction_bottom_at": "zone-boundary point k = (0.5, 0.5, −0.5)", "valence_spin_splitting_meV": 0, "valence_spin_splitting_coefficient_α_eV_Å": "under 0.05", "conduction_spin_splitting_meV": 0, "conduction_spin_splitting_coefficient_α_eV_Å": "under 0.05"}, "structure": {"cell": {"a": 6.599, "b": 19.239, "c": 6.897, "beta": 114.52}, "sites": [["Rb", "4a", 0, 0.028, 0], ["Rb", "4a", 0.0006, 0.45, 0.0177], ["Rb", "4a", 0.0663, 0.2116, 0.1583], ["Rb", "4a", 0.4487, 0.3411, 0.0874], ["Sn", "4a", 0.0281, 0.3625, 0.5004], ["O", "4a", 0.205, 0.3422, 0.3225], ["O", "4a", 0.252, 0.4259, 0.7238], ["O", "4a", 0.294, 0.0702, 0.8066]], "relaxed_in": "r²SCAN+rVV10", "starting_structure": "a calculated one from the Alexandria database"}, "ground_state": {"method": "r²SCAN+rVV10", "program": "dft", "energy_above_hull_meV_per_atom": 9, "magnetic_order": "none"}, "notes_on_the_results": {"notes": ["Without the coupling, neither edge is a threefold level that lies clear of the other bands, so no split-off energy is given.", "Spins at the valence edge: the band's two branches lie within 1 meV of each other. Near Γ they have no splitting that is linear in k, or one with a coefficient under 0.05 eV Å. The fit gives about 0.037, which is too small to be resolved here.", "Spins at the conduction edge: the band's two branches lie within 1 meV of each other. Near the zone-boundary point k = (0.5, 0.5, −0.5) they have no splitting that is linear in k, or one with a coefficient under 0.05 eV Å. The fit gives about 0.013, which is too small to be resolved here.", "The remaining notes are on the crystal's structure and ground state.", "The crystal's relaxation moved far from the starting structure.", "The crystal lies 9 meV per atom above another structure of this formula, one from the Materials Project in space group Pbca."]}, "run_times": {"this_property": ["r²SCAN single point (16 atoms, 24 k-points): 30 s on 4 vCPUs (Intel Xeon).", "r²SCAN single point (16 atoms, 100 k-points): 19 s on 16 vCPUs (Intel Xeon).", "r²SCAN single point with band energies, 2 runs (16 atoms, 24 k-points): 12 s (bands at 38 k-points) and 25 s (bands at 84 k-points) on 16 vCPUs (Intel Xeon).", "r²SCAN+SOC single point with band energies (16 atoms, 24 k-points, with a search for the band edges over many further k-points): 2.6 min on 16 vCPUs (Intel Xeon).", "Together these used 58 vCPU-minutes."]}}